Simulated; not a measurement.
{"formula": "DyRh3B2", "space_group": "P6/mmm", "property": "Bader charges", "method": {"name": "r²SCAN, with Bader's analysis of the density", "program": "our DFT code", "known_error": "In our tests on ten compounds of lanthanides with 4f in the core, our DFT code's charge on the lanthanide was 0.03 to 0.08 e higher than VASP's, and no other element's differed by more."}, "notes": ["A Bader charge is not an oxidation state: in a salt it's usually smaller, and in an alloy it also counts how the atoms share the space.", "Our own script averages the atoms' charges, and gives any maximum of the density on a bond between two like atoms of a non-metal or metalloid to those atoms.", "Electrons between the atoms, as in an electride, count as an atom's unless the density has a maximum there.", "The remaining notes are on the crystal's structure and ground state.", "Dy is calculated as trivalent, with its 4f electrons held in the core, so their moment and levels are left out. Its PAW file is pslibrary's, regenerated with an added f projector that was set by agreement with VASP."], "values": {"mean_charges_e": {"Dy": 1.65, "Rh": -0.49, "B": -0.1}, "mean_basin_volumes_Å3": {"Dy": 15.0, "Rh": 15.8, "B": 7.8}}, "structure": {"cell": {"a": 5.385, "c": 3.112}, "sites": [["Dy", "1a", 0, 0, 0], ["Rh", "3g", 0.5, 0, 0.5], ["B", "2c", "1/3", "2/3", 0]], "relaxed_in": "r²SCAN", "starting_structure": "a calculated one from the Materials Project"}, "ground_state": {"method": "r²SCAN", "program": "our DFT code", "energy_above_hull_meV_per_atom": 0, "magnetic_order_without_4f_moments": "none"}, "run_times": {"this_property": ["Our DFT code, r²SCAN single point with Bader charges (6 atoms, 1,296 k-points): 28 s on 4 vCPUs (AMD EPYC)."]}}